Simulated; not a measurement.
{"formula": "Sc4Au2ZnGa", "space_group": "R-3m", "property": "electric field gradients and quadrupole couplings", "method": {"name": "r²SCAN", "program": "dft", "known_error": "These runs use's own PAW data, which differ from the ground state's."}, "notes": ["The gradients are for atoms at rest. Vzz is the tensor's principal value of largest size. A coupling is the size of eQVzz/h, for the isotope's tabulated quadrupole moment Q (Stone, IAEA, INDC(NDS)-0833, 2021). A site's number counts its element's sites in the structure's order.", "Spin–orbit coupling is left out, which can move the gradients at and beside Au. In our tests it moved some heavy elements' by next to nothing, and Bi's in Bi₂Se₃ by over half."], "caution": "Some of these results are doubtful; see the notes after them.", "values": {"sites": {"Sc1": {"Vzz_1e21_V_per_m2": 0.06, "asymmetry": 0.0, "isotope": "45Sc", "quadrupole_coupling_size_MHz": 0.323, "highest_NQR_line_MHz": 0.069}, "Sc2": {"Vzz_1e21_V_per_m2": 0.02}, "Au": {"Vzz_1e21_V_per_m2": 2.01, "asymmetry": 0.0, "Vzz_axis": "along c (towards a neighbouring Sc)", "isotope": "197Au", "quadrupole_coupling_size_MHz": 26.5, "highest_NQR_line_MHz": 13.3}, "Zn": {"Vzz_1e21_V_per_m2": -0.72, "asymmetry": 0.0, "isotope": "67Zn", "quadrupole_coupling_size_MHz": 2.12, "highest_NQR_line_MHz": 0.636}, "Ga": {"Vzz_1e21_V_per_m2": 0.89, "asymmetry": 0.0, "isotope": "69Ga", "quadrupole_coupling_size_MHz": 3.66, "highest_NQR_line_MHz": 1.83}}}, "structure": {"cell": {"a": 4.755, "c": 23.435}, "sites": [["Sc", "6c", 0, 0, 0.1254], ["Sc", "6c", 0, 0, 0.3756], ["Au", "6c", 0, 0, 0.2548], ["Zn", "3a", 0, 0, 0], ["Ga", "3b", 0, 0, 0.5]], "relaxed_in": "r²SCAN", "starting_structure": "a calculated one from the Alexandria database"}, "ground_state": {"method": "r²SCAN", "program": "dft", "energy_above_hull_meV_per_atom": 26, "magnetic_order": "none"}, "notes_on_the_results": {"notes": ["By Löwdin's projections in the DFT code, Au's d orbitals hold 9.57 electrons, and dxy + dx²−y² − (dxz + dyz)/2 − dz² is 0.00, with z along the axis of Vzz. These counts move charge from anions to cations, so they compare only between sites with like neighbours, and to about 0.03 electron. A positive imbalance makes Vzz more positive, but uneven p orbitals, which aren't counted, often outweigh it.", "The gradient at Au is less sure than the known error says. Those of linear gold(I) were 11 to 38% too small, and those of square-planar gold(III) up to 1.9 mm/s off, most of all where the measured one is near zero.", "At Sc1, Sc2, Zn and Ga, a coarser mesh of k-points may change the gradient by up to a quarter, or by 0.04 × 10²¹ V/m² where it is small.", "At Sc2 the asymmetry comes out as 0.00, and 45Sc's coupling and highest NQR line as 0.099 and 0.021 MHz. Only Vzz is given as a value, and it shows only that the gradient is near zero, since in a metal so small a one may be mostly the k-mesh's noise."]}, "run_times": {"this_property": ["r²SCAN single point with electric field gradients (8 atoms, 2,916 k-points): 2.5 min on 4 vCPUs (Intel Xeon).", "r²SCAN single point with electric field gradients on a coarser k-mesh as a check (8 atoms, 1,323 k-points): 51 s on 4 vCPUs (Intel Xeon).", "r²SCAN single point (8 atoms, 784 k-points): 29 s on 4 vCPUs (AMD EPYC).", "Together these used 15 vCPU-minutes."]}}